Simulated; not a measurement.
{"formula": "Zr2V4Zn3C3", "space_group": "C2/c", "property": "plasma frequency and Fermi velocity", "method": {"name": "r²SCAN", "program": "The DFT code and BoltzTraP2 26.3.1", "known_error": "In our tests on 28 metals, its plasma frequencies missed the measured ones by 13% in the median and were mostly too high, most of all in the magnets Fe and FeSn, at 1.7 and 2.6 times the measured."}, "notes": ["BoltzTraP2 interpolated the bands from 1469 irreducible k-points. The sums over the Fermi surface are at 300 K, without spin–orbit coupling. The plasma frequency is Drude's, unscreened. All electrons are taken to have one mean free path λ, which isn't calculated. Correlations that make electrons heavier are left out.", "These are the figures of the magnetic order that is given, and can change much with that order."], "caution": "The crystal's structure or ground state is in some doubt; see the notes after the results.", "values": {"plasma_frequency_eV": 1.89, "rms_fermi_velocity_1e5_m_per_s": 2.02, "resistivity_times_mean_free_path_1e-16_ohm_m2": 30.0, "lowest_plasma_frequency_eV": 1.72, "highest_plasma_frequency_eV": 2.14, "resistivity_times_mean_free_path_along_best_axis_1e-16_ohm_m2": 24.1, "resistivity_times_mean_free_path_along_worst_axis_1e-16_ohm_m2": 36.5, "spin_polarisation_of_current_percent": -3}, "structure": {"cell": {"a": 9.068, "b": 5.227, "c": 13.434, "beta": 103.17}, "sites": [["Zr", "8f", 0.0413, 0.0801, 0.8859], ["V", "8f", 0.1093, 0.4065, 0.0766], ["V", "8f", 0.229, 0.4215, 0.4234], ["Zn", "4e", 0, 0.4282, 0.25], ["Zn", "8f", 0.2452, 0.1602, 0.2519], ["C", "4c", 0.25, 0.25, 0], ["C", "8f", 0.086, 0.2583, 0.4999]], "relaxed_in": "r²SCAN", "starting_structure": "a calculated one from the Open Quantum Materials Database"}, "ground_state": {"method": "r²SCAN", "program": "dft", "energy_above_hull_meV_per_atom": 0, "magnetic_order": "ferromagnetic", "kind_of_order_is_decided_in_this_method": false}, "notes_on_the_results": {"notes": ["The plasma frequency is 2.14 eV at 3° from [10−1], 1.79 at 20° from [101] and 1.72 along b, with a root mean square of 1.89.", "The resistivity times λ is 24.1 × 10⁻¹⁶ Ω m² at 3° from [10−1], 32.3 at 26° from [101] and 36.5 along b, with a harmonic mean of 30.0.", "The mean plasma frequency is 1.32 eV for the majority spin and 1.36 eV for the minority spin, which add in squares. In these sums the two spins have 0.19 and 0.24 states per eV and atom, with root-mean-square velocities of 2.12 and 1.93 × 10⁵ m/s. With one relaxation time, the current's spin polarisation is 3%, in favour of the minority spin.", "The remaining notes are on the crystal's structure and ground state.", "The magnetic order is undecided, since a rougher run with opposed spins, which are slight within the atomic spheres, ended near or below parallel spins and wasn't followed up. DFT often gives a metal weak moments that the real one lacks, so this one's may not be real."]}, "run_times": {"this_property": ["r²SCAN single point with band energies, 10 runs (24 atoms, 300 k-points, spin-polarised): from 2.2 min (bands at 198 k-points) to 5.1 min (bands at 320 k-points) on 16 vCPUs (Intel Xeon), summing to 35 min.", "BoltzTraP2, band interpolation and Boltzmann transport, 4 runs (24 atoms): from 5 s (19 bands, 70 irreducible k-points) to 17 s (21 bands, 1,469 irreducible k-points) on 4 vCPUs (AMD EPYC), summing to 33 s.", "Together these used 9.3 vCPU-hours."]}}